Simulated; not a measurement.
{"formula": "Ba12V4O19", "space_group": "C2/m", "property": "band gap", "method": {"name": "HSE06, without phonons or spin–orbit coupling", "program": "dft", "known_error": "In our tests HSE06 and r²SCAN disagreed on which magnets are half-metals, as on Co₂MnSi and Co₂FeSi, and we have no test of one spin's gap against measurement."}, "notes": ["HSE06 exaggerates a metal's splitting of the spins, and can make a half-metal of one that really has no such gap, or no moments.", "The calculation keeps the crystal's symmetry, so it could miss a gap that needs orbitals or charges to order, or atoms to pair.", "The remaining notes are on the crystal's structure and ground state.", "r²SCAN+U can choose the wrong magnetic order, or give one to a crystal that really has none.", "A U can give moments to a compound with one d electron that really has none, as it does the metal SrVO₃, and VO₂, whose ions really pair."], "caution": "The crystal's structure or ground state is in some doubt; see the notes after the results.", "values": {"band_gap_eV": 0.0, "gap_of_one_spin_eV": 4.17, "sizes_of_the_largest_moments_within_atomic_spheres_μB": {"V": 0.89}}, "structure": {"cell": {"a": 10.255, "b": 11.913, "c": 10.276, "beta": 90.01}, "sites": [["Ba", "4g", 0, 0.2448, 0], ["Ba", "4h", 0, 0.2386, 0.5], ["Ba", "4i", 0.0743, 0, 0.7534], ["Ba", "4i", 0.2428, 0, 0.4269], ["Ba", "4i", 0.2484, 0, 0.0728], ["Ba", "4i", 0.4283, 0, 0.7607], ["V", "8j", 0.2491, 0.2499, 0.2529], ["O", "2a", 0, 0, 0], ["O", "2b", 0, 0.5, 0], ["O", "2c", 0, 0, 0.5], ["O", "8j", 0.1125, 0.1532, 0.2507], ["O", "8j", 0.1135, 0.3456, 0.7379], ["O", "8j", 0.242, 0.3481, 0.3877], ["O", "8j", 0.2507, 0.3435, 0.1137]], "relaxed_in": "r²SCAN+U (U = 1 eV on V)", "starting_structure": "a calculated one from the Materials Project"}, "ground_state": {"method": "r²SCAN+U", "program": "dft", "energy_above_hull_meV_per_atom": 27, "band_gap_eV": 0.0, "magnetic_order": "ferromagnetic", "kind_of_order_is_decided_in_this_method": false}, "notes_on_the_results": {"notes": ["It is a half-metal in HSE06: the minority spin has a gap of 4.17 eV, with the Fermi level about 3.6 eV above the gap's lower edge.", "In r²SCAN+U it is a half-metal too.", "The remaining notes are on the crystal's structure and ground state.", "The lowest calculated mixture of competing phases rests on the fitted energy of V, with which that metal's compounds are usually off by 0.1 eV for each of its atoms, and seldom by over 0.3. Alloys and other metal-rich compounds of V are left out in r²SCAN+U, and one of them might lower the mixture.", "The magnetic order is undecided, since the lowest states are too close to rank with confidence.", "The ground state's Fermi level lies about 0.2 eV below a gap of about 0.3 eV, with 3 holes between them for every 35 atoms.", "The crystal comes out as a metal with its U, which suits insulators: a U favours moments, and an order of charges or orbitals that would open a gap can be missed."]}, "run_times": {"this_property": ["HSE06 single point with band energies, 2 runs (35 atoms, 30 k-points, bands at 7 k-points, spin-polarised): 25 to 36 min each on 32 vCPUs (AMD EPYC).", "PBEsol+U single point, 2 runs (35 atoms, 4 k-points, spin-polarised): 34 to 39 s each on 4 vCPUs (AMD EPYC).", "PBEsol+U search for the lowest filling of the orbitals (35 atoms, 4 k-points, spin-polarised, light settings): 19 min on 4 vCPUs (AMD EPYC).", "Together these used 34 vCPU-hours."]}}